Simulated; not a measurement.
{"material": "amorphous Zr₆₉Si₃₁ oxide", "family": "amorphous high-κ oxides", "design": {"base": "Zr", "second": "Si", "second_percent": 31, "third": null, "third_percent": 0, "fourth": null, "fourth_percent": 0, "nitrogen": 0}, "nominal_atomic_percent": {"O": 66.67, "Si": 10.33, "Zr": 23.0}, "method": "The learned potential PET-MAD-S 1.6 cooled 6 melts of about 100 atoms (starting temperature 3500 to 4100 K) at 78 to 89 K/ps, with its pressure corrected to DFT's, to 45% of their starting temperature, and then to 300 K in a few ps. r²SCAN+rVV10 then relaxed each glass's atoms and volume at 0 K. Springs kept the hot anions from pairing. So fast a quench leaves more disorder than a real glass has, and the composition may really crystallise or unmix. VASP then calculated the cells in r²SCAN+rVV10 at one k-point, without spin. A cell counts as relaxed if no force is over 0.15 eV/Å. A learned potential proposes how the ions follow a strain or a field, and directions in which it slides are pinned. That can leave one cell's modulus a fifth too high. The moduli are Voigt's averages, an upper bound. Neighbours are counted within 1.32 times the cation's usual distance to its three nearest anions, and their means are over the cations. The mean bond length averages each kind of bond's median. The formation energy is from the elements' crystals and molecules, whose runs had their own cutoff and k-meshes, with no correction. The electrons' responses are plain r²SCAN's. The spectrum is of independent electrons on a finer mesh, with the empty bands raised by HSE06's shift. Tauc's line is fitted where α is 30,000 to 200,000 per cm, and no gap is given where it ends well below the cells' lowest transitions. The index is at 633 nm, from ε∞ in a finite field, with that spectrum's dispersion.", "check_against_measurements": {"summary": "Against measurements on dense films and bulk glasses of oxides and oxynitrides, this method's mean error, and its root-mean-square error in a change, were: density 1% low and 5% (45 cases); Young's modulus 18% low and 21% (29 cases); index 1% high and 3% (34 cases); dielectric constant κ 3% low and 37% (76 cases); Tauc gap 13% low and 23% (31 cases, and 1 with no value). Over amorphous materials of all sorts, they were 1% high and 2% for 50 bond lengths, and 1% high and 13% for 53 coordination numbers. No formation energy or thermal conductivity was compared.", "properties": {"density": {"bar": "met", "least_change_taken_as_resolved": "12%"}, "Young's modulus": {"bar": "missed, with an error in a change of 21% (23% among films), against a bar of 11% and 64% for predicting no change", "least_change_taken_as_resolved": "26%"}, "refractive index": {"bar": "missed, with an error in a change of 4.1% among films, against a bar of 3.5% and 19% for predicting no change", "least_change_taken_as_resolved": "7%"}, "dielectric constant κ": {"bar": "missed, with an error in a change of 37% (45% among films), against a bar of 15% and 90% for predicting no change", "least_change_taken_as_resolved": "57%"}, "Tauc gap": {"bar": "missed, with an error in a change of 23%, against a bar of 9% and 39% for predicting no change", "least_change_taken_as_resolved": "26%"}, "mean bond length": {"bar": "missed, with an error in a change of 2.7% among films, against a bar of 2% and 22% for predicting no change", "least_change_taken_as_resolved": "4%"}, "mean coordination number": {"bar": "missed, with an error in a change of 13% (15% among films), against a bar of 10% and 69% for predicting no change", "least_change_taken_as_resolved": "17%"}}}, "known_limit": "In the comparison with measurements, five of nine films with much La or Zr had a calculated κ of 1.6 to 1.8 times the measured one, though two of LaLuO₃ had a third too little. So a rise in κ that comes from adding either may not be real.", "density_g_per_cm3": {"mean": 4.539, "standard_error": 0.05, "cells": 6}, "youngs_modulus_gpa": {"mean": 109.538, "standard_error": 4.998, "cells": 6}, "refractive_index": {"mean": 1.984, "standard_error": 0.009, "cells": 4}, "static_dielectric_constant": {"mean": 15.756, "standard_error": 0.391, "cells": 4}, "tauc_gap_ev": {"mean": 5.287, "standard_error": 0.061, "cells": 4}, "mean_coordination": {"mean": 5.665, "standard_error": 0.064, "cells": 6}, "mean_bond_length_angstrom": {"mean": 2.02, "standard_error": 0.007, "cells": 6}, "formation_energy_ev_per_atom": {"mean": -3.417, "standard_error": 0.007, "cells": 6}, "reuss_lower_bound_on_youngs_modulus_gpa": 93.773, "neighbours": {"O": {"Si": {"number": 0.63, "median_distance_angstrom": 1.632}, "Zr": {"number": 2.202, "median_distance_angstrom": 2.131}}, "Si": {"O": {"number": 4.065, "median_distance_angstrom": 1.632}}, "Zr": {"O": {"number": 6.384, "median_distance_angstrom": 2.131}}}, "spectrum": {"note": "Near and below the gap it includes the defect states that so fast a quench leaves.", "photon_energy_ev": [4.3, 4.8, 5.3, 5.8, 6.3, 6.8, 7.3, 7.8, 8.3], "epsilon_2": [0.0, 0.0, 0.019, 0.393, 1.354, 2.706, 3.854, 4.317, 4.394]}, "notes_on_the_results": {"remarks": ["HSE06's highest filled and lowest empty levels at Γ, which may be a defect's, lie 5.33, 5.15, 5.32, 5.25 eV apart in the cells. It puts the six levels on each side of the gap 1.16 eV further apart, on average, than r²SCAN does.", "Tauc's line is fitted to the cells' mean r²SCAN spectrum of independent electrons, raised by that much, where α is 30,000 to 200,000 cm⁻¹. α first reaches 10,000 cm⁻¹ at 5.50 eV and 100,000 cm⁻¹ at 6.10 eV.", "The cells' own indices are 1.995, 1.996, 1.987, 1.956, and those cells' mean density is 4.518 g/cm³."]}, "run_times": ["melt and quench on the learned potential PET-MAD-S 1.6 (with VASP's single points, to correct its pressure), 6 runs (99 to 102 atoms): 3,960 to 11,798 s each on 4 vCPUs (AMD EPYC, Intel Xeon).", "r²SCAN+rVV10 relaxation in VASP, 6 runs (99 to 102 atoms): 288 to 762 s each on 16 vCPUs (AMD EPYC, Intel Xeon).", "r²SCAN response to a field in VASP, 4 runs (99 to 102 atoms): 1,722 to 2,469 s each on 16 vCPUs (AMD EPYC).", "r²SCAN+rVV10 force constants in VASP, 4 runs (99 to 102 atoms): 417 to 698 s each on 16 vCPUs (AMD EPYC, Intel Xeon).", "r²SCAN+rVV10 elastic constants in VASP, 6 runs (99 to 102 atoms): 712 to 1,103 s each on 16 vCPUs (AMD EPYC).", "HSE06 levels in VASP, 4 runs (99 to 102 atoms): 125 to 308 s each on 16 vCPUs (AMD EPYC, Intel Xeon).", "r²SCAN optical spectrum in VASP, 4 runs (99 to 102 atoms): 603 to 922 s each on 16 vCPUs (AMD EPYC)."]}